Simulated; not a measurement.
{"formula": "AuRhO2", "space_group": "P6_3/mmc", "property": "lattice thermal conductivity", "of": {"temperature_K": 300}, "method": {"name": "the phonons' Boltzmann equation with three-phonon, four-phonon and isotope scattering, and wave-like tunnelling between branches, on forces from r²SCAN", "program": "The DFT code, phono3py 4.13 and FourPhonon 1.3, with our own scripts for the force constants", "known_error": "In our test of r²SCAN near 300 K on 44 crystals that are bonded in three dimensions, it lay typically 13% above single crystals' measured values and 50% above polycrystals', and one in ten was off by a factor of 2."}, "notes": ["The conductivity is a mean over directions, for the perfect lattice as it is at 0 K, whether or not that survives to this temperature.", "The force constants were fitted to the forces in 78 randomly displaced supercells, with Born charges found by perturbation theory with r²SCAN.", "The strongest bonds set the cubic forces' share, which says little of a loosely held atom.", "The carriers' medians are weighted by the heat that each mode carries, and that of the free path needn't be the product of the other two. These medians follow whichever modes still carry the heat, so more scattering can raise them.", "Branches are counted from the lowest at each wavevector.", "The phonons' mesh has 1,445 wavevectors, and a listed mode's share of the heat is that of all its equivalent wavevectors together. The modes nearest Γ also stand for the longer waves that the mesh misses, so their shares, and those of the lowest frequencies, depend on the mesh.", "The grains' walls are taken to scatter every phonon. The values by axis within one grain include tunnelling.", "The crystal is taken as perfectly ordered, and any mixing of its elements on one kind of site, as in a solid solution, would usually lower the conductivity, and greatly if their masses differ widely.", "Wavevectors q are in the reciprocal axes of the conventional cell.", "The values leave out spin–orbit coupling."], "caution": "Some of these results are doubtful; see the notes after them.", "values": {"conductivity_W_per_m_K": 74, "conductivity_by_axis_W_per_m_K": {"a": 79, "b": 79, "c": 64}, "isotopically_pure_conductivity_W_per_m_K": 74, "conductivity_in_100_nm_grains_W_per_m_K": 31, "conductivity_by_axis_within_one_100_nm_grain_W_per_m_K": {"a": 36, "b": 36, "c": 20}, "frequency_below_which_heat_is_carried_in_100_nm_grains_cm-1": {"50%": 156, "90%": 264}, "percent_of_heat_by_the_lowest_three_branches_in_100_nm_grains": 13, "lattice_thermal_diffusivity_mm2_per_s": 30, "isochoric_heat_capacity_MJ_per_m3_K": 2.49, "heat_carriers": {"median_free_path_nm": 130, "median_speed_km_per_s": 2.9, "median_lifetime_ps": 33, "percent_of_heat_capacity_that_carries_half_the_heat": 4.3}, "frequency_below_which_heat_is_carried_cm-1": {"50%": 111, "90%": 233}, "percent_of_heat_by_frequency_cm-1": {"0 to 50": 29, "50 to 100": 17, "100 to 150": 18, "150 to 200": 17, "200 to 250": 11, "250 to 300": 5, "over 300": 3}, "percent_of_heat_by_branch": {"1": 14, "2": 10, "3": 9, "4": 3, "5": 7, "6": 7, "7 to 24": 49}, "modes_that_carry_the_most_heat": [{"branch": 1, "at": "q = (1/17, 0, 0)", "equivalent_wavevectors": 6, "frequency_cm-1": 14, "speed_km_per_s": 1.9, "lifetime_ps": 2300, "percent_of_heat": 3.8}, {"branch": 3, "at": "q = (1/17, 0, 1/5)", "equivalent_wavevectors": 12, "frequency_cm-1": 43, "speed_km_per_s": 4.7, "lifetime_ps": 180, "percent_of_heat": 3.0}, {"branch": 1, "at": "q = (0, 0, 1/5)", "equivalent_wavevectors": 2, "frequency_cm-1": 11, "speed_km_per_s": 2.0, "lifetime_ps": 4400, "percent_of_heat": 1.9}, {"branch": 2, "at": "q = (0, 0, 1/5)", "equivalent_wavevectors": 2, "frequency_cm-1": 11, "speed_km_per_s": 2.0, "lifetime_ps": 4400, "percent_of_heat": 1.9}, {"branch": 2, "at": "q = (1/17, 0, 1/5)", "equivalent_wavevectors": 12, "frequency_cm-1": 25, "speed_km_per_s": 2.7, "lifetime_ps": 340, "percent_of_heat": 1.8}, {"branch": 3, "at": "q = (1/17, 0, 0)", "equivalent_wavevectors": 6, "frequency_cm-1": 33, "speed_km_per_s": 4.0, "lifetime_ps": 230, "percent_of_heat": 1.7}, {"branch": 1, "at": "q = (1/17, 0, 2/5)", "equivalent_wavevectors": 12, "frequency_cm-1": 28, "speed_km_per_s": 2.3, "lifetime_ps": 470, "percent_of_heat": 1.4}, {"branch": 5, "at": "q = (1/17, 0, 2/5)", "equivalent_wavevectors": 12, "frequency_cm-1": 69, "speed_km_per_s": 5.3, "lifetime_ps": 62, "percent_of_heat": 1.0}], "heat_capacity_weighted_anharmonic_linewidth_percent_of_frequency": 0.43, "cubic_forces_at_classical_thermal_displacements_percent_of_harmonic": 14, "four_phonon_percent_of_heat_carrying_phonons_scattering": 11, "tunnelling_percent_of_conductivity": 0}, "structure": {"cell": {"a": 3.096, "c": 12.243}, "sites": [["Au", "2c", "1/3", "2/3", 0.25], ["Rh", "2a", 0, 0, 0], ["O", "4f", "1/3", "2/3", 0.0815]], "relaxed_in": "r²SCAN", "starting_structure": "a calculated one from the Alexandria database"}, "ground_state": {"method": "r²SCAN", "program": "dft", "energy_above_hull_meV_per_atom": 58, "magnetic_order": "none"}, "notes_on_the_results": {"notes": ["The conductivity would be 25% higher without four-phonon scattering, and 5% lower in the relaxation-time approximation. The rise without four-phonon scattering is more than those collisions' share suggests, partly since it rests on modes with little other scattering, which are sampled coarsely.", "Our own correction for the longest sound waves, which phono3py's mesh samples poorly, gives 6% of the conductivity.", "By the fitted force constants, the lowest optical mode at Γ is 49 cm⁻¹, moving the atoms mostly perpendicular to c, with 79% of its kinetic energy on Rh and 21% on O; and the lowest mode of the waves that double the cell, at A, is 27 cm⁻¹, moving the atoms mostly perpendicular to c, with 49% of its kinetic energy on Au, 39% on Rh and 12% on O. Under 40 cm⁻¹ the fit can be off by tens of cm⁻¹, and can hide a weak instability. A mode can be low because its atoms are heavy, so these shares needn't show which atom is held most loosely.", "A separate calculation of its harmonic spectrum, by frozen waves, found no imaginary mode at its own wavevectors.", "The remaining notes are on the crystal's structure and ground state.", "In our tests on compounds of Rh, Ir, Pd, Pt or Au with oxygen or a halogen, so narrow a gap in r²SCAN was typically 45 to 65% narrower than HSE06's, which may itself be too wide."]}, "run_times": {"this_property": ["Drawing of randomly displaced supercells: 1 s on 4 vCPUs (AMD EPYC).", "r²SCAN single point, 48 runs: from 11 s (24 atoms, 18 k-points) to 51 s (40 atoms, 12 k-points) on 4 vCPUs (AMD EPYC), summing to 22 min.", "r²SCAN single point, 34 runs: from 8 s (32 atoms, 24 k-points) to 22 s (40 atoms, 24 k-points) on 16 vCPUs, summing to 8.2 min.", "r²SCAN DFPT permittivity and Born charges with their ground state (8 atoms, 300 k-points, further k-points of its own for the field's response): 13 s on 16 vCPUs (AMD EPYC).", "phono3py and FourPhonon, phonon Boltzmann transport with three-phonon scattering and randomly sampled four-phonon processes, after a fit of force constants to given forces (8 atoms, 1,445 three-phonon q-points): 4.6 min on 16 vCPUs (AMD EPYC).", "Together these used 4.9 vCPU-hours."]}}